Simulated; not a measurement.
{"property": "hyperfine couplings of a paramagnetic defect, as ESR and ENDOR would see them", "host": "Hf₀.₅Zr₀.₅O₂ in hafnia's polar orthorhombic form, with Hf and Zr in alternate (001) planes", "formula": "HfZrO4", "defect": "N on a site of O next to Sc on a site of Hf", "symbol": "N_O–Sc_Hf", "charge": 1, "spin_S": "1/2", "lies_on": "site 2 of O's 4 kinds (2 Hf and 1 Zr at a mean 2.11 Å in the crystal)", "method": "Every coupling is calculated by DFT, and not measured, in the plane-wave PAW program VASP 6.6.1 (a patched build), with the tensors as in Szász, Hornos, Marsman and Gali (Phys. Rev. B 88, 075202). Each is under its method's name: the screened hybrid HSE06; DD-PBE0, an unscreened hybrid with a share of 1/ε∞ = 0.205 of exact exchange (with ε∞ from r²SCAN in our DFT code); the meta-GGA r²SCAN; or the GGA PBEsol. With less exact exchange a trapped carrier tends to spread further. The cell has 144 sites, on r²SCAN's lattice from our DFT code, with the Γ point alone, a cutoff of 400 eV and the PAW files Hf_sv, N, O, Sc_sv and Zr_sv_GW. The starting structure and the spin came from an earlier search over sites, shapes and spins, in r²SCAN and HSE06 in our DFT code. HSE06 relaxed it at that spin, aiming at forces under 0.05 eV/Å. Each method was then made self-consistent at that one structure and spin, from HSE06's orbitals. The contact term includes VASP's perturbative term for the core's polarisation at N, O and Sc, which VASP finds with a GGA's potential in every method. It leaves out the frozen core's polarisation at Hf and Zr. No quadrupole coupling is given for Hf, as the field gradient there depends too much on the PAW file or on spin–orbit coupling. The calculation is scalar-relativistic, with no spin–orbit coupling, and so has no g shift and no orbital term. It has no vibrations either. Nuclear spins, moments and abundances are from EasySpin's table, after Stone (IAEA INDC(NDS)-0658 and 0650).", "lab_check": "For nuclei other than transition-metal guests' own, the method passed its check against 73 measured couplings of 45 centres: HSE06's median error in a coupling's size was 7%, with 65 within 30%. DD-PBE0's was 7%, r²SCAN's 10% and PBEsol's 19%. HSE06's median error in 16 measured quadrupole couplings' sizes was 8%, and 58 of 71 centres had the point group of their source's model. Signs weren't checked, and many of the measured values were read from abstracts or from others' tables. Another 8 measured centres have no finished calculation.", "known_error": "In tests in HSE06 on a few centres, the largest coupling of the atom with the most spin changed by up to 7% in a cell twice as large (5 centres, in SiC, AlN, Si₃N₄ and HfO₂), by up to 3% with a higher cutoff and finer grids (9 centres), and by under 1% when relaxed further (10). In the first two of those tests, weaker couplings changed by up to 11% and 6%. All of those were at the Γ point. For five more centres in smaller cells of InGaZnO₄, In₂O₃ and ZnO, three of them at a mean-value point, the higher cutoff and finer grids changed none by over 4%. In narrower gaps the spin reaches further, and the errors are larger: for Se⁺ in Si, in PBEsol, 512 sites on a mesh changed the nearest Si's coupling by about 20%, and a weaker one by over a factor of two. Each PAW file was tested on a few small radicals or free ions, against all-electron X2C in PySCF in the same functional, with the coupling's operator by our own code. Each isotope below has VASP's error in a for the worst test with s-like spin, and for the worst with pure p or d spin, whose a comes from polarisation alone, where there was such a test. Those errors are percentages of the all-electron HSE06 value, and a positive one lies on the side away from zero. With p or d spin, much of r²SCAN's and PBEsol's difference from HSE06 in a is this error in the core's treatment, so b and the atoms' spins compare the functionals more fairly. The field gradients weren't tested in that way. Quadrupole couplings of B, Zn, Ga, Ge and In may be somewhat off. Searching 61 defects again, with three times the random moves, found a lower state at 7 of their 183 stable charges (4%).", "definitions": "Couplings are for H = S·A·I, with the state's whole spin S, and include the sign of the isotope's magnetic moment. The isotropic part a is the contact term. The axial part b is half of the dipolar principal value of largest size, so an axial tensor has a + 2b along its axis and a − b across it. At g = 2, 28.0 MHz splits a line by 1 mT. Vzz is the electric field gradient's principal value of largest size, and η is |Vxx − Vyy|/|Vzz|. In the methods other than HSE06, b and Vzz are from the principal values whose axes lie nearest to HSE06's. An atom's spin is the net spin, in electrons, of all the space that is nearer to it than to any other atom, so a vacancy's is shared among its neighbours. The parts by angular momentum are those within its PAW sphere, which misses much of a diffuse orbital and can take in some of a neighbour's. Places are in Å from the defect's middle. They and the axes are in the Cartesian frame of the primitive cell below. A small v is a vacancy.", "notes": ["A small a of Zr is rough, and wasn't used in finding the point group. The couplings were calculated with VASP's fine grid doubled. "], "structure_in_HSE06": {"in_words": "One Sc lies 0.34 Å from a 7-fold site of Hf, with 6 O at 2.00 to 2.27 Å and 1 N at 2.08 Å. One N lies 0.97 Å from a 3-fold site of O, with 1 O at 1.39 Å, 1 Sc at 2.08 Å and 1 Zr at 2.21 Å. Those two atoms are 2.08 Å apart.", "atoms_as_element_x_y_z_spin": ["Sc -0.03 -0.89 0.54 0.00", "N 0.03 0.89 -0.54 0.78", "O 1.39 0.61 -0.41 0.13", "O -1.44 -1.70 1.70 0.00", "O 1.27 -2.05 1.68 0.00", "O 1.10 -1.98 -0.92 0.00", "O 0.52 0.34 2.25 0.01", "Zr -0.24 2.14 -2.34 -0.01", "O -1.61 -1.64 -0.89 0.01", "O 1.07 3.15 -0.95 0.01", "O 0.58 0.40 -3.01 0.03", "O -1.58 3.22 -0.90 0.01"]}, "spin_on_all_atoms_by_element": {"HSE06": {"Hf": 0.01, "N": 0.78, "O": 0.21, "Sc": 0.0, "Zr": 0.0}, "DD-PBE0": {"Hf": 0.01, "N": 0.77, "O": 0.22, "Sc": 0.0, "Zr": 0.0}, "r²SCAN": {"Hf": 0.01, "N": 0.76, "O": 0.23, "Sc": 0.0, "Zr": 0.0}, "PBEsol": {"Hf": 0.01, "N": 0.7, "O": 0.27, "Sc": 0.0, "Zr": 0.01}}, "isotopes": {"¹⁴N": {"I": "1", "γ/2π_MHz/T": 3.078, "Q_barn": 0.02044, "natural_abundance_percent": 99.632, "tests_on_radicals": {"with s-like spin": {"all_electron_a_in_HSE06_MHz": 127, "VASP's_error_percent": {"HSE06": 2, "r²SCAN": 13, "PBEsol": 5}}, "with pure p spin": {"all_electron_a_in_HSE06_MHz": 26.2, "VASP's_error_percent": {"HSE06": 6, "r²SCAN": 67, "PBEsol": 22}}, "VASP's_error_in_b_in_HSE06_percent": 3}}, "⁴⁵Sc": {"I": "7/2", "γ/2π_MHz/T": 10.359, "Q_barn": -0.22, "natural_abundance_percent": 100.0, "tests_on_radicals": {"with pure d spin": {"all_electron_a_in_HSE06_MHz": -230, "VASP's_error_percent": {"HSE06": 3, "r²SCAN": -24, "PBEsol": 4}}, "with s-like spin": {"all_electron_a_in_HSE06_MHz": 1569, "VASP's_error_percent": {"HSE06": -4, "r²SCAN": 1, "PBEsol": -4}}, "VASP's_error_in_b_in_HSE06_percent": 13}}, "¹⁷O": {"I": "5/2", "γ/2π_MHz/T": -5.774, "Q_barn": -0.0256, "natural_abundance_percent": 0.038, "tests_on_radicals": {"with s-like spin": {"all_electron_a_in_HSE06_MHz": -275, "VASP's_error_percent": {"HSE06": 3, "r²SCAN": 15, "PBEsol": 6}}, "with pure p spin": {"all_electron_a_in_HSE06_MHz": -58.8, "VASP's_error_percent": {"HSE06": 5, "r²SCAN": 69, "PBEsol": 19}}, "VASP's_error_in_b_in_HSE06_percent": 2}}, "¹⁷⁷Hf": {"I": "7/2", "γ/2π_MHz/T": 1.728, "Q_barn": 3.37, "natural_abundance_percent": 18.6, "tests_on_radicals": {"with pure d spin": "none", "with s-like spin": {"all_electron_a_in_HSE06_MHz": 511, "VASP's_error_percent": {"HSE06": 10, "r²SCAN": 10, "PBEsol": 12}}, "VASP's_error_in_b_in_HSE06_percent": -7}}, "⁹¹Zr": {"I": "5/2", "γ/2π_MHz/T": -3.975, "Q_barn": -0.176, "natural_abundance_percent": 11.22, "tests_on_radicals": {"with pure d spin": {"all_electron_a_in_HSE06_MHz": 241, "VASP's_error_percent": {"HSE06": 16, "r²SCAN": 58}}, "with s-like spin": {"all_electron_a_in_HSE06_MHz": -255, "VASP's_error_percent": {"HSE06": -12, "r²SCAN": -9, "PBEsol": -10}}, "VASP's_error_in_b_in_HSE06_percent": 0}}}, "about_the_shells": "No symmetry was imposed on the runs. The approximate point group has those of the crystal's operations that keep the nearby atoms within 0.07 Å (0.2 Å in a flexible network, if its bonds match), and the main spins and their couplings within 15%, in HSE06 or on a mesh if one was run. Spins and tensors are averaged over it, since the supercell and its k-point often have less symmetry than the defect. Where they split like nuclei by more than that, the group found is too low. A shell is the nuclei of one element that lie about as far from the defect's middle and whose principal values match within about 5% of the largest, by symmetry or by chance. Its values are their mean, and its place, neighbours and axis are those of one of them. Only the defect's own atoms, those with the most spin and the most strongly coupled are given, and none that lies nearly as close to the defect's image in the next cell. The values are for one frozen structure, whose spin can be gathered on fewer atoms than ESR finds. A real centre that hops or tunnels between like distortions shows their average, and one on another of the host's sites may differ.", "approximate_point_group": "C1", "shells": [{"nucleus": "¹⁴N", "count": 1, "role": "the defect's own and the one with the most spin in HSE06", "place_Å": "0.03 0.89 -0.54", "neighbours": "1 O at 1.39 Å, 1 Sc at 2.08 Å and 1 Zr at 2.21 Å", "spin_on_each_atom": {"HSE06": 0.777, "DD-PBE0": 0.767, "r²SCAN": 0.762, "PBEsol": 0.704}, "spin_in_its_sphere_in_HSE06": {"s": 0.02, "p": 0.516}, "isotropic_a_MHz": {"HSE06": 29.0, "DD-PBE0": 26.7, "r²SCAN": 53.5, "PBEsol": 18.4}, "core's_part_of_a_in_HSE06_MHz": -39.7, "axial_b_MHz": {"HSE06": 39.7, "DD-PBE0": 39.3, "r²SCAN": 39.9, "PBEsol": 35.4}, "principal_values_in_HSE06_MHz": [108, -12.0, -9.39], "axis_of_b_in_HSE06": "0.05 0.71 0.70", "quadrupole_coupling_eQVzz/h_MHz": {"HSE06": -7.28, "DD-PBE0": -7.23, "r²SCAN": -7.22, "PBEsol": -6.71}, "η_in_HSE06": 0.49}, {"nucleus": "⁴⁵Sc", "count": 1, "role": "the defect's own", "place_Å": "-0.03 -0.89 0.54", "from_the_nearest_atom_with_the_most_spin_Å": 2.08, "neighbours": "6 O at 2.00 to 2.27 Å and 1 N at 2.08 Å", "spin_on_each_atom": {"HSE06": 0.001, "DD-PBE0": 0.001, "r²SCAN": -0.001, "PBEsol": 0.004}, "spin_in_its_sphere_in_HSE06": {"s": -0.001, "d": -0.001}, "isotropic_a_MHz": {"HSE06": -8.69, "DD-PBE0": -8.29, "r²SCAN": -11.1, "PBEsol": -7.78}, "core's_part_of_a_in_HSE06_MHz": 0.43, "axial_b_MHz": {"HSE06": 3.18, "DD-PBE0": 3.22, "r²SCAN": 3.42, "PBEsol": 3.49}, "principal_values_in_HSE06_MHz": [-12.8, -10.9, -2.33], "axis_of_b_in_HSE06": "-0.08 -0.41 0.91", "quadrupole_coupling_eQVzz/h_MHz": {"HSE06": 24.3, "DD-PBE0": 24.4, "r²SCAN": 24.6, "PBEsol": 24.1}, "η_in_HSE06": 0.38}, {"nucleus": "¹⁷O", "count": 1, "place_Å": "1.39 0.61 -0.41", "from_the_nearest_atom_with_the_most_spin_Å": 1.39, "neighbours": "1 N at 1.39 Å, 1 Hf at 2.20 Å, 1 Sc at 2.27 Å and 1 Zr at 2.44 Å", "spin_on_each_atom": {"HSE06": 0.127, "DD-PBE0": 0.13, "r²SCAN": 0.129, "PBEsol": 0.143}, "spin_in_its_sphere_in_HSE06": {"s": 0.002, "p": 0.093}, "isotropic_a_MHz": {"HSE06": -12.2, "DD-PBE0": -10.9, "r²SCAN": -23.4, "PBEsol": -4.58}, "core's_part_of_a_in_HSE06_MHz": 17.4, "axial_b_MHz": {"HSE06": -23.4, "DD-PBE0": -23.6, "r²SCAN": -22.7, "PBEsol": -24.3}, "principal_values_in_HSE06_MHz": [-58.9, 13.0, 9.34], "axis_of_b_in_HSE06": "0.06 0.68 0.73", "quadrupole_coupling_eQVzz/h_MHz": {"HSE06": -11.2, "DD-PBE0": -11.1, "r²SCAN": -11.2, "PBEsol": -10.3}, "η_in_HSE06": 0.48}, {"nucleus": "¹⁷⁷Hf", "count": 1, "place_Å": "2.68 2.21 0.38", "from_the_nearest_atom_with_the_most_spin_Å": 3.1, "neighbours": "7 O at 2.08 to 2.29 Å", "spin_on_each_atom": {"HSE06": 0.009, "DD-PBE0": 0.009, "r²SCAN": 0.009, "PBEsol": 0.011}, "spin_in_its_sphere_in_HSE06": {"s": 0.001, "p": 0.001, "d": 0.007}, "isotropic_a_MHz": {"HSE06": 25.6, "DD-PBE0": 26.3, "r²SCAN": 26.9, "PBEsol": 29.3}, "axial_b_MHz": {"HSE06": 2.42, "DD-PBE0": 2.52, "r²SCAN": 2.4, "PBEsol": 3.07}, "principal_values_in_HSE06_MHz": [30.4, 23.2, 23.1], "axis_of_b_in_HSE06": "0.64 0.74 0.22"}, {"nucleus": "¹⁷O", "count": 1, "place_Å": "0.58 0.40 -3.01", "from_the_nearest_atom_with_the_most_spin_Å": 2.58, "neighbours": "2 Zr at 2.04 to 2.15 Å and 1 Hf at 2.09 Å", "spin_on_each_atom": {"HSE06": 0.029, "DD-PBE0": 0.03, "r²SCAN": 0.033, "PBEsol": 0.04}, "spin_in_its_sphere_in_HSE06": {"s": 0.001, "p": 0.024}, "isotropic_a_MHz": {"HSE06": -9.1, "DD-PBE0": -8.84, "r²SCAN": -11.0, "PBEsol": -7.93}, "core's_part_of_a_in_HSE06_MHz": 3.89, "axial_b_MHz": {"HSE06": -4.93, "DD-PBE0": -5.07, "r²SCAN": -5.62, "PBEsol": -6.24}, "principal_values_in_HSE06_MHz": [-19.0, -4.34, -4.01], "axis_of_b_in_HSE06": "-0.44 -0.23 0.87", "quadrupole_coupling_eQVzz/h_MHz": {"HSE06": 1.75, "DD-PBE0": 1.7, "r²SCAN": 1.57, "PBEsol": 1.41}, "η_in_HSE06": 0.21}, {"nucleus": "⁹¹Zr", "count": 1, "place_Å": "2.30 -0.67 -2.28", "from_the_nearest_atom_with_the_most_spin_Å": 3.25, "neighbours": "7 O at 2.04 to 2.44 Å", "spin_on_each_atom": {"HSE06": 0.008, "DD-PBE0": 0.009, "r²SCAN": 0.009, "PBEsol": 0.011}, "spin_in_its_sphere_in_HSE06": {"s": 0.002, "p": 0.001, "d": 0.004}, "isotropic_a_MHz": {"HSE06": -13.3, "DD-PBE0": -13.4, "r²SCAN": -13.1, "PBEsol": -15.2}, "axial_b_MHz": {"HSE06": -2.07, "DD-PBE0": -2.14, "r²SCAN": -2.13, "PBEsol": -2.59}, "principal_values_in_HSE06_MHz": [-17.4, -11.3, -11.1], "axis_of_b_in_HSE06": "-0.39 0.48 0.79", "quadrupole_coupling_eQVzz/h_MHz": {"HSE06": -58.2, "DD-PBE0": -58.1, "r²SCAN": -57.0, "PBEsol": -57.3}, "η_in_HSE06": 0.19}, {"nucleus": "¹⁷O", "count": 1, "place_Å": "1.07 3.15 -0.95", "from_the_nearest_atom_with_the_most_spin_Å": 2.52, "neighbours": "2 Hf at 2.12 to 2.29 Å and 2 Zr at 2.16 to 2.19 Å", "spin_on_each_atom": {"HSE06": 0.014, "DD-PBE0": 0.014, "r²SCAN": 0.016, "PBEsol": 0.018}, "spin_in_its_sphere_in_HSE06": {"s": 0.001, "p": 0.012}, "isotropic_a_MHz": {"HSE06": -6.01, "DD-PBE0": -5.89, "r²SCAN": -6.53, "PBEsol": -5.36}, "core's_part_of_a_in_HSE06_MHz": 1.88, "axial_b_MHz": {"HSE06": -2.73, "DD-PBE0": -2.79, "r²SCAN": -3.09, "PBEsol": -3.25}, "principal_values_in_HSE06_MHz": [-11.5, -3.32, -3.23], "axis_of_b_in_HSE06": "0.51 0.82 -0.27", "quadrupole_coupling_eQVzz/h_MHz": {"HSE06": -1.52, "DD-PBE0": -1.52, "r²SCAN": -1.53, "PBEsol": -1.44}, "η_in_HSE06": 0.68}, {"nucleus": "⁹¹Zr", "count": 1, "place_Å": "-0.24 2.14 -2.34", "from_the_nearest_atom_with_the_most_spin_Å": 2.21, "neighbours": "6 O at 2.04 to 2.24 Å and 1 N at 2.21 Å", "spin_on_each_atom": {"HSE06": -0.009, "DD-PBE0": -0.009, "r²SCAN": -0.011, "PBEsol": -0.007}, "spin_in_its_sphere_in_HSE06": {"s": -0.002, "d": -0.008}, "isotropic_a_MHz": {"HSE06": 8.01, "DD-PBE0": 7.58, "r²SCAN": 9.19, "PBEsol": 6.49}, "axial_b_MHz": {"HSE06": 0.17, "DD-PBE0": 0.16, "r²SCAN": 0.19, "PBEsol": 0.16}, "principal_values_in_HSE06_MHz": [8.35, 8.0, 7.67], "quadrupole_coupling_eQVzz/h_MHz": {"HSE06": 25.7, "DD-PBE0": 25.6, "r²SCAN": 24.9, "PBEsol": 25.8}, "η_in_HSE06": 0.58}], "agreement_between_methods": {"about": "Each is against HSE06. The overlap is 1 − Σ|s − s′|/Σ(|s| + |s′|) over all atoms, and is 1 where their spins are the same. The counts and the mean are over the shells above that have a principal value of 5 MHz or more in HSE06, and the mean is of the changes' sizes, in the principal value whose axis lies nearest to that of HSE06's largest. DD-PBE0 has nearly HSE06's share of exact exchange in this host, so their agreement is little test.", "DD-PBE0": {"overlap_of_the_atoms'_spins": 0.99, "shells_with_the_same_sign_of_a": "8 of 8", "same_strongest_shell": true, "mean_change_in_the_largest_principal_value_percent": 2}, "r²SCAN": {"overlap_of_the_atoms'_spins": 0.98, "shells_with_the_same_sign_of_a": "8 of 8", "same_strongest_shell": true, "mean_change_in_the_largest_principal_value_percent": 13}, "PBEsol": {"overlap_of_the_atoms'_spins": 0.93, "shells_with_the_same_sign_of_a": "8 of 8", "same_strongest_shell": true, "mean_change_in_the_largest_principal_value_percent": 12}}, "host_crystal": {"space_group": "Pc", "primitive_cell_Å": ["0.0000 5.0511 0.0000", "-0.0077 0.0000 5.0781", "5.2654 0.0000 -0.0080"], "supercell_matrix": [[-2, 1, -1], [1, -2, -1], [-1, -2, 1]], "nearest_image_Å": 12.5}, "run_times": ["a rough start in PBEsol or PBEsol+U, an HSE06 relaxation, and the couplings in HSE06 and then in the three other methods, in VASP (144 atoms): 14,746 s on 16 vCPUs (AMD EPYC)."]}